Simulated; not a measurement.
{"formula": "Ba3Ti2O7", "space_group": "Fmm2", "property": "Seebeck coefficient against doping and temperature", "of": {"carriers": "holes"}, "method": {"name": "Boltzmann equation at a constant relaxation time, on r²SCAN's bands with spin–orbit coupling", "program": "The DFT code and BoltzTraP2 26.3.1", "known_error": "In our only tests with gaps over 1 eV in r²SCAN, on three oxides and TiCoSb, whose gaps reach 2.2 eV, it fell short of all 14 measured coefficients, typically by a third. Our checks add no k-points between the lines that a note describes, so a value can occasionally be off by several times what they show, above all where many bands cross near an edge, as in a supercell."}, "notes": ["Each mass is that of one parabolic band with as many holes and the same conductivity or Seebeck coefficient.", "The values without an axis are for grains of all orientations side by side.", "While one sign of carrier conducts, the coefficient depends on how the relaxation time changes with energy, and not on its length. The second set of values has scattering in proportion to the density of states, which in doped crystals missed measurements by more, nearly always falling short, and sometimes had the wrong sign.", "Doping only moves the Fermi level in the static crystal's bands, which is crude at 10²¹ per cm³. Phonon drag and polarons are left out, and whether the crystal can be so doped or so heated isn't calculated.", "The remaining notes are on the crystal's structure and ground state.", "The gap in r²SCAN is typically 20 to 30% too narrow, by our tests."], "caution": "Some of these results are doubtful; see the notes after them.", "values": {"net_doping_per_cm3": [1e+18, 1e+19, 1e+20, 1e+21], "seebeck_coefficient_microvolt_per_K": {"300 K": [788, 590, 392, 194], "600 K": [843, 644, 446, 247], "900 K": [875, 677, 478, 280]}, "seebeck_coefficient_with_scattering_by_density_of_states_microvolt_per_K": {"300 K": [772, 574, 379, 199], "600 K": [843, 644, 446, 248], "900 K": [866, 667, 469, 269]}, "seebeck_coefficient_by_axis_microvolt_per_K": {"a": {"300 K": [792, 594, 395, 198], "600 K": [843, 645, 446, 247], "900 K": [875, 676, 478, 279]}, "b": {"300 K": [763, 565, 366, 168], "600 K": [835, 637, 439, 244], "900 K": [875, 677, 478, 281]}, "c": {"300 K": [795, 597, 399, 200], "600 K": [845, 646, 448, 248], "900 K": [876, 677, 479, 280]}}, "conductivity_over_relaxation_time_1e18_per_ohm_m_s": {"300 K": [0.0056, 0.056, 0.56, 5.5], "600 K": [0.0053, 0.053, 0.53, 5.2], "900 K": [0.0051, 0.051, 0.51, 5.1]}, "conductivity_over_relaxation_time_by_axis_1e18_per_ohm_m_s": {"a": {"300 K": [0.007, 0.07, 0.7, 6.9], "600 K": [0.0068, 0.068, 0.67, 6.7], "900 K": [0.0065, 0.065, 0.65, 6.4]}, "b": {"300 K": [0.0029, 0.029, 0.29, 2.6], "600 K": [0.0024, 0.024, 0.24, 2.3], "900 K": [0.0022, 0.022, 0.22, 2.2]}, "c": {"300 K": [0.0069, 0.069, 0.69, 6.9], "600 K": [0.0068, 0.068, 0.68, 6.7], "900 K": [0.0066, 0.066, 0.65, 6.5]}}, "fermi_level_below_the_valence_band_top_eV": {"300 K": [-0.18, -0.12, -0.06, 0.01], "600 K": [-0.4, -0.28, -0.16, -0.03], "900 K": [-0.63, -0.45, -0.27, -0.09]}, "conductivity_mass_in_electron_masses": {"300 K": [5.0, 5.0, 5.0, 5.2], "600 K": [5.3, 5.3, 5.3, 5.4], "900 K": [5.5, 5.5, 5.5, 5.6]}, "seebeck_mass_in_electron_masses": {"300 K": [9.8, 9.8, 9.8, 9.1], "600 K": [7.5, 7.5, 7.4, 7.1], "900 K": [6.4, 6.4, 6.4, 6.2]}, "highest_power_factor_over_relaxation_time_1e10_W_per_m_K2_s": {"300 K": 21, "600 K": 32, "900 K": 40}, "doping_at_that_power_factor_per_cm3": {"300 K": 1e+21, "600 K": 1e+21, "900 K": 1e+21}, "seebeck_coefficient_at_that_power_factor_microvolt_per_K": {"300 K": 194, "600 K": 247, "900 K": 280}, "gap_of_these_bands_eV": 2.76}, "structure": {"cell": {"a": 5.697, "b": 21.234, "c": 5.714}, "sites": [["Ba", "4a", 0, 0, 0], ["Ba", "8c", 0, 0.1835, 0.0014], ["Ti", "8c", 0, 0.095, 0.4882], ["O", "4a", 0, 0, 0.5147], ["O", "8c", 0, 0.1861, 0.5142], ["O", "16e", 0.245, 0.0945, 0.2659]], "relaxed_in": "r²SCAN", "starting_structure": "a calculated one from the Materials Project"}, "ground_state": {"method": "r²SCAN", "program": "dft", "energy_above_hull_meV_per_atom": 5, "magnetic_order": "none"}, "notes_on_the_results": {"notes": ["The holes are so heavy that they may hop rather than move in bands, which the calculation assumes.", "The bands have a gap of 2.76 eV, against a gap of 2.77 eV without spin–orbit coupling.", "Within 0.3 eV of their top, the valence bands have maxima at the zone-boundary point k = (0, 0, 1) (one valley), at the zone-boundary point k = (0.5, 0.5, 0.5) (2 valleys, 0.01 eV lower), at the zone-boundary point k = (1, 0, 0) (one valley, 0.01 eV lower), at a point near k = (0, 0.52, 1) (2 valleys, 0.09 eV lower) and further off at other points. Here k is in the reciprocal axes of the conventional cell. Valleys with a barrier of under 15 meV between them count as one. Where two bands cross, the interpolation can make the crossing look like a valley.", "The sums count the calculated bands' states within 1.2 eV of the band edges, with BoltzTraP2's limit on the Fermi function's argument (fd._FD_XMAX) set to 60. For the second set, our script finds the mean squared velocity at each energy in bins of 0.005 meV, on up to eight randomly shifted k-meshes.", "BoltzTraP2 interpolated the bands from 652 k-points that symmetry leaves distinct, and misses further points near the edges by about 1 meV. The crystal's lattice planes lie up to 10.6 Å apart, so each k-point near a band edge was put on a line of 12 across the zone, at right angles to those planes. As a check, the sums were repeated with lines of half as many, and with a Fourier series that is smoother from one line to the next, each time with other random shifts. That changes the given tables of Seebeck coefficients and conductivities by 3% or less, with a coefficient's size taken as at least 86 μV/K and at most 500.", "The highest power factor is sought among the dopings of 10¹⁷ to 10²¹ per cm³ that give the coefficient the carriers' own sign, and leave the Fermi level within 0.5 eV of the gap. At 300, 600 and 900 K it is still rising at one of those limits."]}, "run_times": {"this_property": ["r²SCAN+SOC single point with band energies, 3 runs (12 atoms, 64 k-points): from 20 s (bands at 50 k-points) to 65 s (bands at 248 k-points) on 16 vCPUs (AMD EPYC), summing to 1.8 min.", "r²SCAN+SOC single point with band energies, 2 runs (12 atoms, 64 k-points, bands at 180 k-points): 3.5 to 8.8 min each on 4 vCPUs (Intel Xeon).", "BoltzTraP2, band interpolation and Boltzmann transport, 3 runs (12 atoms, 30 bands): from 48 s (350 irreducible k-points) to 54 s (652 irreducible k-points) on 4 vCPUs (AMD EPYC), summing to 2.5 min.", "BoltzTraP2, band interpolation and search for valleys (12 atoms, 30 bands, 298 irreducible k-points): 5 s on 4 vCPUs (AMD EPYC).", "Together these used 88 vCPU-minutes."]}}